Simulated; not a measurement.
{"formula": "Sc2Au3", "space_group": "I4/mmm", "property": "orbital make-up of the electronic states", "method": {"name": "r²SCAN, with Löwdin's projections of the states", "program": "our DFT code", "known_error": "In our tests on 61 crystals, our DFT code and VASP agreed within 0.05 eV on a centre and 1 point on a share nine times in ten, but another choice of orbitals often changes a share by 10 to 60% of itself, and typically moves a centre by 0.1 eV, or by 0.3 for an early metal's d and 0.7 for a metal's p."}, "notes": ["Our DFT code projects the states on free atoms' orbitals, made orthogonal by Löwdin's method, and our own script averages over energy, so counts and shares are approximate.", "A shell's centre is the mean energy of the middle 80% of its filled states, over all its element's atoms, and its marks are the means around their 10% and 90% points. Its count includes its share of the bonds, so a formally empty shell has one too.", "Energies are from the Fermi level, and states are counted down to −12 eV, or −17 for Sc 3d. A shell may have gaps between its marks, so its centre is a mean and needn't be a level. Weight in a distant band can pull a mark far out, and the centre too.", "Densities of states are of both spins, and are converged to about 5%, except beside narrow peaks and in dips. Those at the Fermi level are averaged over about 0.1 eV, so beside a steep edge they take in its tail.", "The rest of the states lies in shells that aren't named, such as most elements' outer s, or in no orbital, as between the atoms. Most metals' empty p shells aren't projected on, so their neighbours' counts and shares take in part of that weight.", "The d shell of Sc is wide enough to take in part of the neighbours' states, so its weight in the filled states and at the Fermi level can be too high.", "These states are calculated without spin–orbit coupling, which would split Au 5d."], "values": {"filled_shells": {"Sc 3d": {"electrons_per_atom": 1.9, "centre_eV": -2.55, "lower_mark_eV": -6.0, "upper_mark_eV": -0.3}, "Au 5d": {"electrons_per_atom": 9.6, "centre_eV": -5.04, "lower_mark_eV": -6.3, "upper_mark_eV": -3.7}}, "states_at_the_fermi_level_per_eV_per_atom": 0.45, "mean_states_per_eV_per_atom_in_ranges_from_the_fermi_level": {"−1.5 to 0 eV": 0.45, "−0.3 to 0 eV": 0.48, "0 to 0.3 eV": 0.43, "0 to 1.5 eV": 0.68}, "shares_at_the_fermi_level_percent": {"Sc 3d": 57, "Au 5d": 7, "the rest": 35}, "states_at_the_fermi_level_per_eV_per_atom_of_its_element": {"Sc 3d": 0.65, "Au 5d": 0.054}}, "structure": {"cell": {"a": 3.512, "c": 15.222}, "sites": [["Sc", "4e", 0, 0, 0.3916], ["Au", "2a", 0, 0, 0], ["Au", "4e", 0, 0, 0.1979]], "relaxed_in": "r²SCAN", "starting_structure": "a calculated one, made by putting other elements into a structure from the Materials Project or the Crystallography Open Database and relaxing it with the learned potential PET-OMat"}, "ground_state": {"method": "r²SCAN", "program": "our DFT code", "energy_above_hull_meV_per_atom": 10, "magnetic_order": "none"}, "notes_on_the_results": {"notes": ["Within 1.5 eV of the Fermi level the density of states, per eV and atom and averaged over about 0.1 eV, is highest (1.18) at +1.35 eV. Within 1.5 eV of the Fermi level it is lowest (0.32) at the lower end of that range.", "The remaining notes are on the crystal's structure and ground state.", "The crystal's relaxation began in space group Cmcm with 10 atoms in the primitive cell, and ended within 0.03 Å of the higher symmetry of space group I4/mmm."]}, "run_times": {"this_property": ["Our DFT code, r²SCAN single point with density of states (5 atoms, 10×10×10 k-mesh, 19×19×19 k-mesh for the density of states): 10 s on 16 vCPUs (AMD EPYC)."]}}